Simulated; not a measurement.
{"formula": "U3Ni4Si4", "space_group": "Immm", "property": "relaxed structure and formation energy", "method": {"name": "r²SCAN", "program": "dft", "known_error": "On compounds of Pa to Cm in our tests, with or without rVV10, it missed over 50 measured formation enthalpies by 0.07 to 0.08 eV per atom and 147 volumes by 2.2% on average."}, "notes": ["A learned potential took the relaxation's first steps, and DFT finished it. No distortion of lower symmetry was looked for, except any that an order of spins or orbitals brings, so the crystal may be unstable against one.", "The values with spin–orbit coupling rest on a further run, with no atom moved and the spins started along c. All the others leave it out. With Pa to Cm we haven't tested the coupling's effect on the formation energy, which can differ much between functionals.", "The hull is built from a list of measured and predicted phases of these elements, in the same method. Most of those were relaxed by a learned potential and then loosely by DFT, which in a few left the potential's cell as it was.", "In our tests the cohesive energies of 22 transition metals missed by 0.4 eV per atom on average, and a compound carries its elements' errors in proportion.", "In our tests the cohesive energies of Th to Cm missed by up to 1 eV per atom.", "The states at the Fermi level are averaged over about 0.1 eV.", "A label such as U1 counts that element's sites, in the structure's order.", "Our list of phases has no other structure of this formula, so none was compared.", "A partly filled 5f shell has several states in r²SCAN, and a calculation can end in one that is up to 0.1 eV per atom above the lowest, with another gap and another ranking of the magnetic orders. In our tests, r²SCAN's volumes for metals with moments on uranium ran from 4% too small to 7% too large.", "The moments on uranium are the spins alone, without the orbital moment, which opposes the spin and is usually as large or larger. The real moments on uranium, and their order, may be quite different, and in many such metals they vanish.", "Uranium has no stable isotope, so this crystal is radioactive.", "DFT can miss strong correlation in the 5f bands of uranium, so the real states at the Fermi level may be quite different.", "r²SCAN can give a metal moments that are too large, or that the real one lacks, and can choose the wrong order."], "caution": "Some of these results are doubtful; see the notes after them.", "structure": {"cell": {"a": 3.981, "b": 3.995, "c": 22.959}, "sites": [["U", "2a", 0, 0, 0], ["U", "4j", 0.5, 0, 0.3497], ["Ni", "4i", 0, 0, 0.2493], ["Ni", "4j", 0.5, 0, 0.0978], ["Si", "4i", 0, 0, 0.4485], ["Si", "4j", 0.5, 0, 0.1979]], "relaxed_in": "r²SCAN", "before_relaxation": {"source": "a calculated one from the Materials Project", "space_group": "Immm", "cell": {"a": 3.845, "b": 3.938, "c": 23.51}, "sites": [["U", "2a", 0, 0, 0], ["U", "4j", 0.5, 0, 0.3537], ["Ni", "4i", 0, 0, 0.2502], ["Ni", "4j", 0.5, 0, 0.0987], ["Si", "4i", 0, 0, 0.4501], ["Si", "4j", 0.5, 0, 0.1966]]}}, "values": {"formation_energy_eV_per_atom": -0.602, "energy_above_hull_meV_per_atom": 36, "cohesive_energy_eV_per_atom": 5.48, "band_gap_eV": 0.0, "states_at_fermi_level_per_eV_per_atom": 0.99, "unenhanced_sommerfeld_coefficient_mJ_per_K2_per_mol_of_atoms": 2.33, "density_g_per_cm3": 9.65, "volume_Å3_per_atom": 16.6, "magnetic_order": "antiferromagnetic", "kind_of_order_is_decided_in_this_method": true, "net_moment_μB_per_formula_unit": 0.0, "formation_energy_with_spin_orbit_eV_per_atom": -0.621, "band_gap_with_spin_orbit_eV": 0.0, "states_at_fermi_level_with_spin_orbit_per_eV_per_atom": 1.06, "dimensions_of_bonding": 3, "is_polar": false, "nearest_neighbours_Å": {"Ni–Si": 2.26, "U–Ni": 3.0, "U–Si": 3.02}, "neighbours": {"U1": "4 Ni at 3.00 Å and 8 Si at 3.06 Å", "U2": "6 Si at 3.02 Å and 8 Ni (2 at 3.03, 2 at 3.04 and 4 at 3.07 Å) [1 more Si at 3.48 Å]", "Ni1": "4 Si (2 at 2.31 and 2 at 2.34 Å), 4 Ni at 2.82 Å and 4 U (2 at 3.03 and 2 at 3.04 Å)", "Ni2": "3 Si (2 at 2.26 and 1 at 2.30 Å) and 6 U (2 at 3.00 and 4 at 3.07 Å)", "Si1": "2 Ni at 2.26 Å, 1 Si at 2.36 Å and 6 U (2 at 3.02 and 4 at 3.06 Å)", "Si2": "5 Ni (1 at 2.30, 2 at 2.31 and 2 at 2.34 Å) and 4 U at 3.02 Å [1 more U at 3.48 Å]"}, "shortest_distances_of_other_pairs_Å": {"U–U": 3.98}, "lowest_mixture_of_other_formulas": [{"formula": "UNi2Si2", "space_group": "P4/nmm", "share_of_atoms": 0.909, "formation_energy_eV_per_atom": -0.702, "structure_is_by_analogy": true}, {"formula": "U", "share_of_atoms": 0.091}], "energy_above_that_mixture_meV_per_atom": 36}, "notes_on_the_results": {"notes": ["The formation energy is relative to α-U, ferromagnetic fcc Ni and diamond Si.", "The UNi₂Si₂ in the mixture lies 4 meV per atom below a measured form, which is in space group I4/mmm (COD 1537975).", "The relaxed crystal is itself among the listed phases, one from the Materials Project, and the Materials Project or the COD lists a sample in its space group.", "In its magnetic order, a distortion shifts atoms by up to 0.06 Å, which is averaged out in the structure that is given."]}, "run_times": {"relaxation_and_ground_state": ["r²SCAN single point, 6 runs (11 atoms): from 48 s (49 k-points, spin-polarised) to 6.3 min (240 k-points, spin-polarised, light settings) on 4 vCPUs (AMD EPYC), summing to 20 min.", "r²SCAN single point, 13 runs (spin-polarised): from 56 s (11 atoms, 400 k-points, light settings) to 51 min (22 atoms, 315 k-points) on 16 vCPUs (AMD EPYC), summing to 1.7 h.", "r²SCAN single point (22 atoms, 320 k-points, spin-polarised): 48 min on 32 vCPUs (Intel Xeon).", "r²SCAN relaxation, 3 runs (spin-polarised): from 3.7 min (11 atoms, 240 k-points, 8 steps) to 18 min (22 atoms, 120 k-points, 16 steps) on 16 vCPUs (AMD EPYC), summing to 29 min.", "r²SCAN relaxation (22 atoms, 120 k-points, spin-polarised, 7 steps): 39 min on 32 vCPUs (AMD EPYC).", "r²SCAN relaxation, with its SCF unconverged (22 atoms, 120 k-points, spin-polarised): 3.8 min on 16 vCPUs (AMD EPYC).", "r²SCAN single point, with its SCF unconverged (22 atoms, 320 k-points, spin-polarised): 13 min on 16 vCPUs (AMD EPYC).", "r²SCAN single point with band energies (22 atoms, 315 k-points, bands at 214 k-points, spin-polarised): 50 min on 16 vCPUs (AMD EPYC).", "r²SCAN single point with density of states (22 atoms, 64 k-points, 512-point k-mesh for the density of states, spin-polarised): 8.8 min on 16 vCPUs (AMD EPYC).", "r²SCAN+SOC single point with density of states (22 atoms, 64 k-points, 512-point k-mesh for the density of states): 82 min on 16 vCPUs (AMD EPYC).", "Together these used 125 vCPU-hours."]}}